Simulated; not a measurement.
{"subject": "A step of wet etching: the Ge–Si bond of GeH(SiH₃)(OH)–SiH₃, attacked in water by F⁻ with NH₄⁺, with 3 further water molecules", "context": "The cluster is a free molecule that stands for one site of SiGe, with no lattice to hold it. The etchant is met in ammonium fluoride. Clusters and etchants are crossed systematically, so this needn't be a workable etch, and one step's rate isn't a film's etch rate.", "cluster_smiles": "[OH][GeH:1]([SiH3])[SiH3:2]", "etchant_smiles": "[F-:3].[NH4+]", "numbered_atoms": "1 is the centre, 2 leaves it, and 3 or an atom like it attacks. Protons on N, O, S and halogens are free to move, so the names are of the starting forms.", "total_charge": 0, "method": {"search": "A learned potential (OrbMol-v2), with a correction for the solvent that we fitted to DFT, searched at random for the complexes, intermediates and saddles, with protons passing directly or by way of the other molecules. It kept only paths on which the named etchant breaks the named bond, though a water may bind the centre too, and which leave the cluster's other bonds whole. So an attack by another of the molecules, on another bond or on a capping group may be faster. Most of that search ran on a quicker network that we taught to copy the potential, which then refined the lowest. All structures are closed shells, so no path by way of radicals, or of the solid's own electrons and holes, was searched.", "structures_and_vibrations": "B3LYP-D4 in PySCF, in a C-PCM continuum of water with SMD's radii (but at least 2 Å for metals), then converged the lowest candidates, followed each saddle downhill to both its ends by relaxations in short steps, and gave the vibrations, by differences of its forces. Its basis is def2-SVP on H to F, and def2-TZVP on heavier atoms without the main groups' f functions, with diffuse functions on N, chalcogens and halogens. Every structure, vibration and energy here is from DFT or beyond. ", "energies": "Final energies are single points by PySCF, in the def2-TZVPD basis with density fitting, in SMD's continuum of water at 25 °C, with SMD18's radii for Br and I and at least 2 Å for each metal. Elements past Kr have def2's scalar-relativistic core potentials, and there is no other relativity, no spin–orbit coupling and no counterpoise correction. The second continuum is C-PCM, with 1.2 times the van der Waals radii (1.32 Å for H, and at least 2.4 Å for metals) and no surface tensions. The values in a vacuum are on the same structures. There most ions with two or more negative charges don't bind their last electrons, which only the basis holds in. CCSD(T) is a composite estimate of its basis limit in a vacuum, with ωB97M-V's solvation energy added: Hartree–Fock in quadruple zeta, MP2's correlation extrapolated from triple and quadruple zeta (both by PySCF), and Psi4's DLPNO-CCSD(T) less its local MP2 in triple zeta, with its normal cut-offs, but for a tight one on pairs and looser ones on triples. The bases are jun-cc-pV(n+d)Z for H, B to F and Al to Cl, cc-pwCVnZ for the d block, and aug-cc-pwCVnZ less its highest diffuse shell for the heavier p block, with core potentials from Cu on. The d block's outer cores and the heavier p block's d shells are correlated, and other cores are frozen. On 14 small reactions of ours, the local approximation was 0.014 eV (0.6% of their mean size) from canonical CCSD(T) on average, and at most 0.04 eV (3%), and bound every complex a little too weakly.", "charges_and_bond_orders": "Charges, Wiberg's bond orders (both in intrinsic atomic orbitals) and frontier levels are ωB97M-V's in SMD. Atoms are numbered by their lines in that point's own structure, and angles are in degrees.", "free_energies": "A free energy adds to each method's energy the zero-point and thermal terms of a rigid rotor and harmonic oscillator, with Grimme's free-rotor entropy for soft modes, at 1 mol/L. Each state is the lowest arrangement that was found for it, with no symmetry number or entropy of conformers, so values are for one bond. Changes of conformer and of hydrogen bonds, the moves of protons away from an intermediate's centre or within the reactants' and products' complexes, and a metal's uptake of water are all taken to be fast.", "barriers_and_rates": "The barrier is the largest rise in free energy along the path, from the separate reactants, their complex, or any intermediate that is reached before that rise's top. B3LYP-D4, with estimated thermal terms, judges which minima off the path are so reached. But where such a minimum seemed deep enough to raise the barrier, and its way in lay within about 30 kJ/mol of that top, ωB97M-V at 25 °C settles it for all methods. Every method's barrier is along the path that is lowest by ωB97M-V, which needn't be its own lowest. Rates are Eyring's, with no tunnelling or recrossing. The continuum is that of pure water at 25 °C at every temperature, which is a rough stand-in for a hot or concentrated bath, and its own entropy is counted in the energy. Bringing molecules together costs a gas's entropy here, so a barrier from the separate reactants probably grows too fast with temperature, by roughly 15 kJ/mol in 100 K, and these rates give no reliable activation energy."}, "known_errors": "These calculations missed their check against measurements, in every method. On 31 measured rates of molecules in water, ωB97M-V's barriers are 13 kJ/mol (17%) off on average, which is over a hundredfold in rate. It orders 49 of 53 clearly different pairs of molecules' rates rightly, but its differences are about as far off as the measured ones are large. Against 19 etch rates of Si, Ge and their compounds, each taken as one site's barrier, it's 27 kJ/mol (30%) off, and orders only 16 of 21 clear pairs rightly, so it doesn't predict selectivities. Its 22 activation energies are 30 kJ/mol (51%) too low on average. No molecule tested an oxidation, fluoride's attack on Si, or any bond of Si or Ge but Si–O, and nothing tested HfO₂, ZrO₂, a low-k film or any III–V compound but AlN. For bonds of Ge, ωB97M-V rightly makes SiGe slower than Si in TMAH, but with a barrier 40 kJ/mol (46%) too high. That of Ge in H₂O₂ is 57 (83%) too high, which wrongly makes it slower than Si there, though it really etches far faster. In our own tests, three new searches in place of the one, with an earlier and less thorough way of following them up, moved 102 barriers by 4 kJ/mol (6%) on average, 13 of them by over 10, and by at most 26. Converging and vibrating the structures again in a triple-zeta basis on every atom moved 21 smaller cases' barriers by 1.2 kJ/mol (1.4%) on average, and by at most 4. The forces leave out the grid's response. Adding it, on a finer grid, moved 34 structures' free energies by 0.3 kJ/mol on average (0.4% of a typical barrier), and by at most 3.", "separate_reactants": {"about": "The zero of every level is the cluster alone at 1 mol/L, and the etchant together with its waters at 1 mol/L, each in the continuum. That leaves out the coming together of F⁻ and NH₄⁺ from a dilute bath, whose free energy is −6 kJ/mol by ωB97M-V at 1 mol/L, from three waters round each. The etchant's waters are arranged as in a further search, for forms with fewer hydrogen bonds, whose softer vibrations lower the free energy. ", "cluster": {"centre": "Ge2", "centre's_charge": 0.5, "centre's_neighbours": [{"atoms": "Ge2–Si4", "group": "SiH₃, which leaves", "length_ang": 2.402, "bond_order": 0.96, "charge": 0.42}, {"atoms": "Ge2–O1", "group": "OH", "length_ang": 1.845, "bond_order": 0.73, "charge": -0.89, "hydrogen_bonds_accepted": 0, "angle_from_the_leaving_atom": 108}, {"atoms": "Ge2–Si3", "group": "SiH₃", "length_ang": 2.402, "bond_order": 0.96, "charge": 0.42, "angle_from_the_leaving_atom": 115}, {"atoms": "Ge2–H6", "group": "H", "length_ang": 1.542, "bond_order": 0.95, "charge": -0.08, "angle_from_the_leaving_atom": 112}], "highest_filled_eV": -9.269, "lowest_empty_eV": 0.856}, "etchant_with_its_waters": {"molecules": "F⁻ + NH₄⁺ + 3 H₂O", "highest_filled_eV": -11.274, "imaginary_modes_counted_as_real_per_cm": ["50i", "33i", "23i", "15i"]}}, "mechanism": "direct: no adduct of the new group was found to lie on the path", "lowest_path_found": [{"point": "the reactants' complex", "molecules": "GeSi₂H₈O + F⁻ + NH₄⁺ + 3 H₂O", "free_energy_at_25_C_kJ_per_mol": {"ωB97M-V": 38.6, "PBE0-D3(BJ)": 30.7, "r²SCAN-D4": 31.3, "LC-ωPBE-D3(BJ)": 39.4, "ωB97M-V in C-PCM": 30.2}, "energy_without_thermal_terms_by_ωB97M-V_kJ_per_mol": -40.7, "centre": "Ge2", "centre's_charge": 0.48, "centre's_neighbours": [{"atoms": "Ge2–Si4", "group": "SiH₃, which leaves", "length_ang": 2.4, "bond_order": 0.97, "charge": 0.41}, {"atoms": "Ge2–O1", "group": "OH", "length_ang": 1.84, "bond_order": 0.73, "charge": -0.87, "hydrogen_bonds_accepted": 1, "angle_from_the_leaving_atom": 108}, {"atoms": "Ge2–Si3", "group": "SiH₃", "length_ang": 2.395, "bond_order": 0.98, "charge": 0.43, "angle_from_the_leaving_atom": 115}, {"atoms": "Ge2–H11", "group": "H", "length_ang": 1.548, "bond_order": 0.93, "charge": -0.09, "angle_from_the_leaving_atom": 112}]}, {"point": "held point 1", "what": "No lower saddle was found for this part, in which Ge2–F5 forms and Ge2–Si4 breaks. In its place this is the structure relaxed with Ge2–Si4 held apart, from which DFT falls to the bonded side when it's let go.", "force_left_on_that_bond_eV_per_ang": 0.12, "free_energy_at_25_C_kJ_per_mol": {"ωB97M-V": 147.2, "PBE0-D3(BJ)": 145.6, "r²SCAN-D4": 146.2, "LC-ωPBE-D3(BJ)": 164.4, "ωB97M-V in C-PCM": 136.7}, "energy_without_thermal_terms_by_ωB97M-V_kJ_per_mol": 79.3, "centre": "Ge2", "centre's_charge": 1.06, "centre's_neighbours": [{"atoms": "Ge2–Si4", "group": "SiH₃, which leaves", "length_ang": 3.906, "bond_order": 0.06, "charge": -0.28}, {"atoms": "Ge2–O1", "group": "OH", "length_ang": 1.81, "bond_order": 0.74, "charge": -0.86, "hydrogen_bonds_accepted": 1, "angle_from_the_leaving_atom": 96}, {"atoms": "Ge2–Si3", "group": "SiH₃", "length_ang": 2.398, "bond_order": 0.94, "charge": 0.4, "angle_from_the_leaving_atom": 68}, {"atoms": "Ge2–F5", "group": "F", "length_ang": 1.811, "bond_order": 0.58, "charge": -0.61, "hydrogen_bonds_accepted": 0, "angle_from_the_leaving_atom": 167}, {"atoms": "Ge2–H11", "group": "H", "length_ang": 1.537, "bond_order": 0.91, "charge": -0.09, "angle_from_the_leaving_atom": 74}], "other_imaginary_modes_counted_as_real_per_cm": ["14i"]}, {"point": "intermediate 1", "what": "an intermediate with the bond broken and a new group on the centre", "molecules": "GeSiH₅OF + SiH₃⁻ + NH₄⁺ + 3 H₂O", "free_energy_at_25_C_kJ_per_mol": {"ωB97M-V": 143.4, "PBE0-D3(BJ)": 141.5, "r²SCAN-D4": 141.2, "LC-ωPBE-D3(BJ)": 162.3, "ωB97M-V in C-PCM": 135.6}, "energy_without_thermal_terms_by_ωB97M-V_kJ_per_mol": 73.2, "centre": "Ge2", "centre's_charge": 1.04, "centre's_neighbours": [{"atoms": "Ge2–Si4", "group": "SiH₃, which leaves", "length_ang": 4.181, "bond_order": 0, "charge": -0.28}, {"atoms": "Ge2–O1", "group": "OH", "length_ang": 1.796, "bond_order": 0.8, "charge": -0.84, "hydrogen_bonds_accepted": 1, "angle_from_the_leaving_atom": 50}, {"atoms": "Ge2–Si3", "group": "SiH₃", "length_ang": 2.398, "bond_order": 0.94, "charge": 0.43, "angle_from_the_leaving_atom": 68}, {"atoms": "Ge2–F5", "group": "F", "length_ang": 1.827, "bond_order": 0.55, "charge": -0.59, "hydrogen_bonds_accepted": 1, "angle_from_the_leaving_atom": 101}, {"atoms": "Ge2–H11", "group": "H", "length_ang": 1.533, "bond_order": 0.93, "charge": -0.08, "angle_from_the_leaving_atom": 150}]}, {"point": "saddle 1", "what": "Between the two ends of its descents, H10 moves from O1 to Si4.", "unstable_mode_per_cm": "1068i", "that_mode_mostly_changes": ["O1–H10", "Si4–H10"], "free_energy_at_25_C_kJ_per_mol": {"ωB97M-V": 145.7, "PBE0-D3(BJ)": 140.5, "r²SCAN-D4": 131.9, "LC-ωPBE-D3(BJ)": 159.4, "ωB97M-V in C-PCM": 137.0}, "energy_without_thermal_terms_by_ωB97M-V_kJ_per_mol": 89.3, "centre": "Ge2", "centre's_charge": 1.02, "centre's_neighbours": [{"atoms": "Ge2–Si4", "group": "SiH₃, which leaves", "length_ang": 4.081, "bond_order": 0, "charge": -0.05}, {"atoms": "Ge2–O1", "group": "OH", "length_ang": 1.778, "bond_order": 0.85, "charge": -0.88, "hydrogen_bonds_accepted": 2, "angle_from_the_leaving_atom": 45}, {"atoms": "Ge2–Si3", "group": "SiH₃", "length_ang": 2.398, "bond_order": 0.94, "charge": 0.42, "angle_from_the_leaving_atom": 69}, {"atoms": "Ge2–F5", "group": "F", "length_ang": 1.833, "bond_order": 0.55, "charge": -0.59, "hydrogen_bonds_accepted": 1, "angle_from_the_leaving_atom": 108}, {"atoms": "Ge2–H11", "group": "H", "length_ang": 1.537, "bond_order": 0.92, "charge": -0.09, "angle_from_the_leaving_atom": 144}], "other_changing_bonds": [{"atoms": "O1–H10", "length_ang": 1.196, "bond_order": 0.43}, {"atoms": "Si4–H10", "length_ang": 1.884, "bond_order": 0.5}]}, {"point": "the products' complex", "molecules": "GeSiH₆O₂F⁻ + SiH₄ + NH₄⁺ + 2 H₂O", "free_energy_at_25_C_kJ_per_mol": {"ωB97M-V": 24.1, "PBE0-D3(BJ)": 45.3, "r²SCAN-D4": 28.5, "LC-ωPBE-D3(BJ)": 38.8, "ωB97M-V in C-PCM": 12.9}, "energy_without_thermal_terms_by_ωB97M-V_kJ_per_mol": -43.4, "centre": "Ge2", "centre's_charge": 1.0, "centre's_neighbours": [{"atoms": "Ge2–Si4", "group": "SiH₄, which leaves", "length_ang": 4.066, "bond_order": 0, "charge": 0.58}, {"atoms": "Ge2–O1", "group": "OH", "length_ang": 1.892, "bond_order": 0.6, "charge": -0.87, "hydrogen_bonds_accepted": 1}, {"atoms": "Ge2–Si3", "group": "SiH₃", "length_ang": 2.384, "bond_order": 0.94, "charge": 0.41}, {"atoms": "Ge2–F5", "group": "F", "length_ang": 2.185, "bond_order": 0.25, "charge": -0.7, "hydrogen_bonds_accepted": 1}, {"atoms": "Ge2–O7", "group": "OH", "length_ang": 1.844, "bond_order": 0.69, "charge": -0.86, "hydrogen_bonds_accepted": 1}, {"atoms": "Ge2–H11", "group": "H", "length_ang": 1.534, "bond_order": 0.9, "charge": -0.12}], "imaginary_modes_counted_as_real_per_cm": ["6i"]}], "barrier": {"at_25_C_kJ_per_mol": {"ωB97M-V": 147.2, "PBE0-D3(BJ)": 145.6, "r²SCAN-D4": 146.2, "LC-ωPBE-D3(BJ)": 164.4, "ωB97M-V in C-PCM": 137.0}, "range_over_the_methods_kJ_per_mol": 27.4, "that_range_as_percent_of_ωB97M-V's_barrier": 19, "by_ωB97M-V_it_runs": "from the separate reactants to held point 1", "its_parts_by_ωB97M-V_kJ_per_mol": {"energy_in_a_vacuum": 39.2, "the_continuum": 40.1, "zero_point_energy": 6.0, "thermal_enthalpy": -4.6, "minus_T_times_entropy": 66.5}, "the_same_rise_by_the_structures'_B3LYP-D4_kJ_per_mol": 160.8}, "rates": [{"celsius": 25, "barrier_by_ωB97M-V_kJ_per_mol": 147.2, "log10_of_the_rate_per_second_with_1_mol_per_L_of_etchant_with_its_parts_together": {"ωB97M-V": -13.0, "PBE0-D3(BJ)": -12.7, "r²SCAN-D4": -12.8, "LC-ωPBE-D3(BJ)": -16.0, "ωB97M-V in C-PCM": -11.2}}, {"celsius": 80, "barrier_by_ωB97M-V_kJ_per_mol": 158.8, "log10_of_the_rate_per_second_with_1_mol_per_L_of_etchant_with_its_parts_together": {"ωB97M-V": -10.6, "PBE0-D3(BJ)": -10.4, "r²SCAN-D4": -10.5, "LC-ωPBE-D3(BJ)": -13.2, "ωB97M-V in C-PCM": -9.1}}], "another_path": {"mechanism": "direct: no adduct of the new group was found to lie on the path", "points": ["the reactants' complex", {"point": "saddle 2", "what": "Between the two ends of its descents, Ge2–F5 forms, Ge2–Si4 breaks, H10 moves from O1 to O7 and H22 moves from O7 to Si4.", "unstable_mode_per_cm": "1257i", "that_mode_mostly_changes": ["O7–H22", "Si4–H22"], "free_energy_at_25_C_kJ_per_mol": {"ωB97M-V": 159.1, "PBE0-D3(BJ)": 151.8, "r²SCAN-D4": 144.6, "LC-ωPBE-D3(BJ)": 169.0, "ωB97M-V in C-PCM": 146.0}, "energy_without_thermal_terms_by_ωB97M-V_kJ_per_mol": 106.5, "centre": "Ge2", "centre's_charge": 1.07, "centre's_neighbours": [{"atoms": "Ge2–Si4", "group": "SiH₃, which leaves", "length_ang": 3.779, "bond_order": 0, "charge": 0.03}, {"atoms": "Ge2–O1", "group": "OH", "length_ang": 1.801, "bond_order": 0.76, "charge": -0.88, "hydrogen_bonds_accepted": 1, "angle_from_the_leaving_atom": 92}, {"atoms": "Ge2–Si3", "group": "SiH₃", "length_ang": 2.401, "bond_order": 0.93, "charge": 0.41, "angle_from_the_leaving_atom": 76}, {"atoms": "Ge2–F5", "group": "F", "length_ang": 1.807, "bond_order": 0.59, "charge": -0.6, "hydrogen_bonds_accepted": 0, "angle_from_the_leaving_atom": 168}, {"atoms": "Ge2–H11", "group": "H", "length_ang": 1.538, "bond_order": 0.9, "charge": -0.1, "angle_from_the_leaving_atom": 67}], "other_changing_bonds": [{"atoms": "Si4–H22", "length_ang": 1.822, "bond_order": 0.59}, {"atoms": "O7–H22", "length_ang": 1.28, "bond_order": 0.36}], "other_imaginary_modes_counted_as_real_per_cm": ["4i"]}, "the products' complex"], "barrier_at_25_C_kJ_per_mol": {"ωB97M-V": 159.1, "PBE0-D3(BJ)": 151.8, "r²SCAN-D4": 144.6, "LC-ωPBE-D3(BJ)": 169.0, "ωB97M-V in C-PCM": 146.0}}, "other_minima": [{"point": "intermediate 2", "what": "an adduct", "molecules": "GeSi₂H₈OF⁻ + NH₄⁺ + 3 H₂O", "free_energy_at_25_C_kJ_per_mol": {"ωB97M-V": 46.3, "PBE0-D3(BJ)": 49.0, "r²SCAN-D4": 46.5, "LC-ωPBE-D3(BJ)": 50.7, "ωB97M-V in C-PCM": 36.0}, "energy_without_thermal_terms_by_ωB97M-V_kJ_per_mol": -28.4, "centre": "Ge2", "centre's_charge": 0.5, "centre's_neighbours": [{"atoms": "Ge2–Si4", "group": "SiH₃, which leaves", "length_ang": 2.382, "bond_order": 0.98, "charge": 0.43}, {"atoms": "Ge2–O1", "group": "OH", "length_ang": 1.92, "bond_order": 0.59, "charge": -0.88, "hydrogen_bonds_accepted": 1, "angle_from_the_leaving_atom": 98}, {"atoms": "Ge2–Si3", "group": "SiH₃", "length_ang": 2.387, "bond_order": 0.97, "charge": 0.42, "angle_from_the_leaving_atom": 122}, {"atoms": "Ge2–F5", "group": "F", "length_ang": 2.379, "bond_order": 0.16, "charge": -0.72, "hydrogen_bonds_accepted": 1, "angle_from_the_leaving_atom": 78}, {"atoms": "Ge2–H11", "group": "H", "length_ang": 1.544, "bond_order": 0.94, "charge": -0.1, "angle_from_the_leaving_atom": 114}]}], "net_reaction": {"about": "That bond's reaction with the neutral reagent, between separate molecules in the continuum with no explicit water, each at 1 mol/L but for water, which is pure. Against eight measured equilibria, ωB97M-V's net reactions are 28 kJ/mol (109%) too favourable for the four in which HF replaces a borate's OH, and 6 (47%) off on average for the rest. Against the NBS tables (Wagman et al., J. Phys. Chem. Ref. Data 11, Suppl. 2, 1982), ωB97M-V in SMD hydrates a lone HF 14 kJ/mol (43%) too weakly, and a water 4 kJ/mol (16%) too strongly, which by itself makes the side with HF too high.", "smiles": "F + [OH][GeH]([SiH3])[SiH3] >> [OH][GeH]([F])[SiH3] + [SiH4]", "free_energy_at_25_C_kJ_per_mol": {"ωB97M-V": -66.9, "PBE0-D3(BJ)": -48.3, "r²SCAN-D4": -63.2, "LC-ωPBE-D3(BJ)": -57.2, "CCSD(T)": -56.2, "ωB97M-V in C-PCM": -65.5}, "energy_without_thermal_terms_by_ωB97M-V_kJ_per_mol": -56.7}, "other_saddles_or_held_points": {"about": "These are the structures' own B3LYP-D4 energies, with no thermal terms, above the reactants' complex. None is on the paths above.", "list": [{"between": ["the reactants' complex", "intermediate 2"], "is_a_saddle": false, "energy_kJ_per_mol": 44.3, "changing_bonds_ang": ["Ge–F 3.77"]}, {"between": ["the reactants' complex", "an adduct"], "is_a_saddle": true, "energy_kJ_per_mol": 57.7, "changing_bonds_ang": ["O–Ge 2.08", "O–H 1.10", "Ge–O 2.29", "N–H 1.45"]}, {"between": ["intermediate 2", "intermediate 1"], "is_a_saddle": true, "energy_kJ_per_mol": 145.7, "changing_bonds_ang": ["Ge–Si 3.79"]}]}, "starts_in_the_search": 8723, "doubts": ["Some of these results are doubtful; see the notes after them."], "series": ["Ge(SiH₃)–SiH₃, with H or OH on the centre, in which what changes is the number of OH groups on the centre", "GeH(SiH₃)(OH)–SiH₃ with each etchant"], "structures_ang": {"the separate cluster": ["O -0.062 -1.923 1.148", "Ge 0.509 -0.267 0.570", "Si -1.205 1.333 1.089", "Si 1.058 -0.444 -1.761", "H -0.868 -2.200 0.685", "H 1.766 -0.060 1.440", "H -2.443 0.994 0.341", "H -0.759 2.695 0.695", "H -1.500 1.316 2.546", "H -0.163 -0.792 -2.533", "H 1.589 0.853 -2.253", "H 2.079 -1.503 -1.968"], "the reactants' complex": ["O -0.437 -0.884 1.129", "Ge -1.004 -2.217 -0.005", "Si 0.811 -3.780 0.047", "Si -1.420 -1.222 -2.150", "F 1.457 2.866 0.315", "N 1.965 0.290 0.336", "O -0.065 2.921 2.420", "O -1.839 1.430 0.879", "O -0.530 2.524 -1.334", "H -1.011 -0.075 1.062", "H -2.296 -2.807 0.609", "H 0.488 -4.954 -0.803", "H 1.058 -4.236 1.440", "H 2.039 -3.125 -0.472", "H -2.572 -0.288 -2.081", "H -0.213 -0.468 -2.577", "H -1.711 -2.281 -3.151", "H 2.201 -0.028 -0.609", "H 1.086 -0.193 0.653", "H 1.809 1.344 0.333", "H 2.737 0.049 0.965", "H 0.553 2.969 1.637", "H -0.323 3.837 2.600", "H -1.334 1.977 1.525", "H -1.496 1.748 0.012", "H -0.224 1.916 -2.023", "H 0.270 2.686 -0.758"], "held point 1": ["O 1.016 0.311 1.871", "Ge 1.343 -1.384 1.327", "Si 0.703 -1.776 -0.951", "Si -2.410 -2.418 1.006", "F 3.150 -1.270 1.337", "N 1.001 2.203 -2.000", "O -1.683 2.014 -1.226", "O 2.451 2.106 0.388", "O -1.586 0.797 1.221", "H 0.075 0.567 1.687", "H 1.068 -2.367 2.476", "H 1.952 -1.820 -1.757", "H -0.139 -0.652 -1.413", "H -0.001 -3.072 -1.066", "H -1.701 -3.716 1.372", "H -3.004 -2.876 -0.320", "H -3.652 -2.615 1.869", "H 1.262 1.442 -2.636", "H -0.014 2.114 -1.742", "H 1.159 3.098 -2.474", "H 1.592 2.154 -1.131", "H -2.203 1.443 -1.812", "H -1.703 1.564 -0.345", "H 1.964 1.456 0.956", "H 3.343 1.738 0.297", "H -1.812 -0.189 1.155", "H -2.173 1.146 1.911"], "intermediate 1": ["O 1.082 0.760 -0.127", "Ge 0.532 1.980 -1.325", "Si -0.879 3.699 -0.429", "Si -1.028 0.967 2.420", "F -0.566 1.022 -2.426", "N -1.077 -1.977 0.392", "O 2.109 -1.595 -0.989", "O -0.336 -1.756 -2.354", "O 1.354 -3.331 0.993", "H 0.432 0.691 0.647", "H 1.744 2.254 -2.221", "H -1.137 4.670 -1.521", "H -0.165 4.358 0.688", "H -2.145 3.082 0.026", "H -0.775 0.321 3.777", "H -0.837 2.417 2.834", "H -2.550 0.939 2.453", "H -1.015 -1.029 0.821", "H -0.286 -2.555 0.753", "H -0.967 -1.897 -0.645", "H -1.977 -2.407 0.628", "H 1.816 -0.704 -0.661", "H 3.006 -1.472 -1.334", "H 0.599 -1.804 -2.057", "H -0.479 -0.801 -2.501", "H 1.780 -2.745 0.321", "H 1.763 -3.087 1.837"], "saddle 1": ["O -0.478 0.423 -0.173", "Ge -0.676 -1.333 -0.372", "Si -1.616 -1.952 -2.489", "Si -0.934 1.915 -2.828", "F 1.043 -1.965 -0.439", "N 2.066 1.237 0.601", "O -0.941 1.249 2.359", "O 2.466 -1.240 1.894", "O 0.425 -0.730 3.668", "H -0.668 1.014 -1.195", "H -1.177 -1.940 0.948", "H -1.705 -3.433 -2.546", "H -0.734 -1.455 -3.570", "H -2.968 -1.358 -2.600", "H -1.032 3.426 -2.784", "H 0.140 1.738 -3.880", "H -2.169 1.582 -3.638", "H 2.701 1.416 -0.183", "H 2.034 2.063 1.207", "H 2.390 0.402 1.144", "H 1.102 1.008 0.245", "H -1.893 1.268 2.539", "H -0.859 0.983 1.405", "H 1.734 -1.123 2.550", "H 2.043 -1.676 1.131", "H -0.173 -1.485 3.781", "H -0.123 -0.034 3.223"], "the products' complex": ["O 1.613 -0.227 0.822", "Ge 0.561 0.165 -0.700", "Si 1.641 -0.947 -2.512", "Si 0.596 -3.461 1.138", "F -0.808 0.835 -2.266", "N -2.683 1.886 -0.723", "O 0.889 1.976 -0.577", "O -0.924 2.617 1.424", "O 0.139 0.509 2.964", "H 2.537 0.054 0.734", "H -0.735 -0.307 -0.029", "H 0.699 -1.909 -3.138", "H 2.845 -1.687 -2.051", "H 2.055 0.060 -3.522", "H 0.479 -3.061 -0.285", "H 0.120 -4.862 1.279", "H 2.013 -3.388 1.568", "H -3.409 1.198 -0.496", "H -3.129 2.719 -1.122", "H -2.163 2.148 0.146", "H -1.993 1.469 -1.416", "H -0.241 -2.579 1.984", "H 0.506 2.393 -1.366", "H -0.694 1.892 2.049", "H -0.211 2.543 0.746", "H 0.738 0.218 2.224", "H -0.437 -0.252 3.126"], "saddle 2": ["O -1.534 0.648 -1.298", "Ge -0.205 1.858 -1.420", "Si 1.932 0.971 -0.779", "Si -0.138 2.331 2.329", "F -0.145 1.987 -3.222", "N 0.121 -2.056 1.549", "O -1.704 -0.095 1.198", "O 0.940 -2.806 -1.044", "O -0.913 -1.628 -2.659", "H -1.673 0.341 -0.341", "H -0.707 3.247 -0.991", "H 2.891 2.087 -0.604", "H 1.790 0.202 0.476", "H 2.381 0.083 -1.880", "H 0.905 2.953 1.426", "H -0.903 3.550 2.787", "H 0.688 2.001 3.550", "H -0.225 -2.858 2.085", "H 0.920 -1.648 2.046", "H 0.432 -2.375 0.600", "H -0.647 -1.320 1.451", "H -1.096 0.929 1.667", "H -2.569 -0.111 1.639", "H 0.883 -3.760 -1.198", "H 0.283 -2.403 -1.670", "H -1.161 -0.789 -2.189", "H -0.547 -1.338 -3.508"], "intermediate 2": ["O -0.097 -3.088 0.106", "Ge -1.082 -1.585 -0.570", "Si -1.733 -0.403 1.399", "Si 0.561 -0.741 -2.075", "F -2.171 0.338 -1.454", "N -1.180 2.672 -1.061", "O 1.882 0.370 1.960", "O 1.193 2.587 0.509", "O 2.198 -2.203 1.134", "H -0.617 -3.601 0.744", "H -2.249 -2.329 -1.253", "H -3.218 -0.362 1.487", "H -1.229 0.991 1.397", "H -1.225 -1.074 2.628", "H 1.776 -1.602 -2.092", "H 0.010 -0.700 -3.454", "H 0.978 0.629 -1.692", "H 1.427 1.752 0.985", "H -1.856 3.264 -0.568", "H -0.957 3.114 -1.958", "H -1.604 1.692 -1.229", "H 1.364 0.299 2.775", "H 1.973 -0.561 1.630", "H -0.307 2.604 -0.490", "H 1.971 2.791 -0.032", "H 2.843 -2.278 0.415", "H 1.348 -2.576 0.760"]}, "notes_on_the_results": {"doubts": ["The highest point of the climb is held point 1, and no saddle, so the barrier is only a rough one."]}, "run_times": ["search by a learned potential (OrbMol-v2) plus a model of solvation (27 atoms): 829 s on 32 vCPUs (AMD EPYC).", "convergence of saddles, with the descents to their ends, by B3LYP-D4 in C-PCM water, in PySCF, 9 runs (27 atoms): 80 to 1,021 s each on 8 vCPUs (AMD EPYC, Intel Xeon).", "relaxation of the lowest candidates by B3LYP-D4 in C-PCM water, in PySCF, 4 runs (27 atoms): 411 to 455 s each on 8 vCPUs (AMD EPYC, Intel Xeon).", "vibrations by B3LYP-D4 in C-PCM water, in PySCF, 7 runs (27 atoms): 790 to 1,382 s each on 16 vCPUs (AMD EPYC, Intel Xeon).", "def2-TZVPD single points in PySCF, in four functionals in SMD water, and in ωB97M-V also in C-PCM and a vacuum, 13 runs (2 to 27 atoms): 11 to 1,118 s each on 4 vCPUs (AMD EPYC, Intel Xeon).", "search by a learned potential (OrbMol-v2) plus a model of solvation, 2 runs (12 to 15 atoms): 15 to 397 s each on 16 vCPUs (AMD EPYC).", "relaxation of the lowest candidates by B3LYP-D4 in C-PCM water, in PySCF, 5 runs (2 to 15 atoms): 12 to 152 s each on 4 vCPUs (AMD EPYC).", "vibrations by B3LYP-D4 in C-PCM water, in PySCF, 5 runs (2 to 15 atoms): 7 to 250 s each on 4 vCPUs (AMD EPYC, Intel Xeon).", "search by a learned potential (OrbMol-v2) plus a model of solvation, 3 runs (2 to 9 atoms): 11 to 29 s each on 4 vCPUs (AMD EPYC)."]}